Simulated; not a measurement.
{"formula": "Rb2MnMoN4", "space_group": "C2", "property": "Bader charges", "method": {"name": "r²SCAN, with Bader's analysis of the density", "program": "our DFT code", "known_error": "In our tests on over 100 crystals, our DFT code's and VASP's mean charges of an element differed by 0.01 e in the median, and by about 0.3 e at most, in perchlorates, where our DFT code's match a calculation with all the electrons."}, "notes": ["Sites are numbered by element in the order of the structure's list, and are given only where an element's atoms differ by 0.05 e or more.", "A Bader charge is not an oxidation state: in a salt it's usually smaller, and in an alloy it also counts how the atoms share the space.", "Our own script averages the atoms' charges, and gives any maximum of the density on a bond between two like atoms of a non-metal or metalloid to those atoms.", "Electrons between the atoms, as in an electride, count as an atom's unless the density has a maximum there.", "The remaining notes are on the crystal's structure and ground state.", "r²SCAN can give a metal moments that are too large, or that the real one lacks, and can choose the wrong order."], "caution": "The crystal's structure or ground state is in some doubt; see the notes after the results.", "values": {"mean_charges_e": {"Rb": 0.82, "Mn": 1.59, "Mo": 2.12, "N": -1.34}, "charges_of_unlike_sites_e": {"Mn1": 1.55, "Mn2": 1.62}, "mean_basin_volumes_Å3": {"Rb": 25.1, "Mn": 9.1, "Mo": 12.4, "N": 17.5}}, "structure": {"cell": {"a": 8.397, "b": 8.383, "c": 8.064, "beta": 90.46}, "sites": [["Rb", "2a", 0, 0, 0], ["Rb", "2b", 0, 0.4444, 0.5], ["Rb", "4c", 0.2253, 0.7261, 0.2608], ["Mn", "2a", 0, 0.4518, 0], ["Mn", "2b", 0, 0.9976, 0.5], ["Mo", "4c", 0.2291, 0.7248, 0.7555], ["N", "4c", 0.0878, 0.5795, 0.8388], ["N", "4c", 0.1155, 0.8796, 0.6322], ["N", "4c", 0.1243, 0.1186, 0.381], ["N", "4c", 0.1667, 0.3211, 0.0726]], "relaxed_in": "r²SCAN", "starting_structure": "a calculated one from the Open Quantum Materials Database"}, "ground_state": {"method": "r²SCAN", "program": "our DFT code", "energy_above_hull_meV_per_atom": 57, "magnetic_order": "ferrimagnetic", "kind_of_order_is_decided_in_this_method": false}, "notes_on_the_results": {"notes": ["The remaining notes are on the crystal's structure and ground state.", "The crystal's relaxation began in space group I-4 with 8 atoms in the primitive cell, and didn't keep that symmetry.", "The magnetic order is undecided, since the states that were compared may fill their orbitals differently.", "Without a U, r²SCAN may turn an insulating nitride with moments into a metal: in our tests HSE06 opened a gap of over 0.3 eV in 12 of 40 such metals."]}, "run_times": {"this_property": ["Our DFT code, r²SCAN single point with Bader charges (16 atoms, 300 k-points, spin-polarised): 1.9 min on 16 vCPUs (Intel Xeon)."]}}